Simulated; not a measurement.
{"formula": "CsNaWF6", "space_group": "P-31c", "property": "Bader charges", "method": {"name": "r²SCAN+U (U = 3 eV on W), with Bader's analysis of the density", "program": "our DFT code", "known_error": "In our tests on over 100 crystals, our DFT code's and VASP's mean charges of an element differed by 0.01 e in the median, and by about 0.3 e at most, in perchlorates, where our DFT code's match a calculation with all the electrons."}, "notes": ["A Bader charge is not an oxidation state: in a salt it's usually smaller, and in an alloy it also counts how the atoms share the space.", "Our own script averages the atoms' charges, and gives any maximum of the density on a bond between two like atoms of a non-metal or metalloid to those atoms.", "The values leave out spin–orbit coupling.", "The remaining notes are on the crystal's structure and ground state.", "The gap in r²SCAN+U may be too narrow, but a U on Mo or W can also open a gap in a crystal that is really a metal.", "The magnetic orders were compared without spin–orbit coupling, which is strong on W, and can change which is lowest.", "r²SCAN+U can choose the wrong magnetic order, or give one to a crystal that really has none."], "caution": "The crystal's structure or ground state is in some doubt; see the notes after the results.", "values": {"mean_charges_e": {"Cs": 0.96, "Na": 0.91, "W": 2.73, "F": -0.77}, "mean_basin_volumes_Å3": {"Cs": 37.5, "Na": 8.4, "W": 11.4, "F": 17.6}}, "structure": {"cell": {"a": 5.754, "c": 12.863}, "sites": [["Cs", "2b", 0, 0, 0], ["Na", "2c", "1/3", "2/3", 0.25], ["W", "2d", "2/3", "1/3", 0.25], ["F", "12i", 0.0439, 0.395, 0.6609]], "relaxed_in": "r²SCAN+U (U = 3 eV on W)", "starting_structure": "a calculated one from the Alexandria database"}, "ground_state": {"method": "r²SCAN+U", "program": "our DFT code", "energy_above_hull_meV_per_atom": 37, "magnetic_order": "ferromagnetic", "kind_of_order_is_decided_in_this_method": false}, "notes_on_the_results": {"notes": ["The basins leave out 12% of the cell, where the density is under 0.001 electrons per bohr³.", "The remaining notes are on the crystal's structure and ground state.", "The magnetic order is undecided, since the lowest states are too close to rank with confidence."]}, "run_times": {"this_property": ["Our DFT code, r²SCAN+U single point with Bader charges (18 atoms, 147 k-points, spin-polarised): 19 s on 16 vCPUs (AMD EPYC)."]}}